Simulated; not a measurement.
{"series": "Knocking Ga, kicked with any ligands of its own, off bare amorphous InGaZnO₄, along the normal, after a modification (2 in the cell, or 1.7 per nm²)", "what_changes": "the modifier, and with it the site", "about": "These values are gathered from the members' own records, and the series may have further members that aren't given here. A pair of members is compared in the methods that have both. The methods disagree on it if two put it in opposite orders, each by more than any stated margin, and it's otherwise too close to tell if one is within that margin. Signs are counted likewise. A percentage is null where the mean size is within the margin. Agreement between methods doesn't show that they're right.", "quantities": [{"quantity": "the frozen removal energy, in eV", "methods_and_checks": ["In VASP, on few k-points. The energy to take the kicked atoms far away with every atom frozen, theirs and the slab's, as single points on the r²SCAN structure. The slab and the free atoms are each neutral, and each the lowest that a few starting spins led to. The other methods start from r²SCAN's electronic states, and only rVV10 has long-range dispersion. Nothing relaxes, so it's more than a desorption energy. It can't be measured."], "members": [{"member": "added HCl: GaCl from atom 93, with 3 bonds to O", "note": "Its own record lists doubts.", "r²SCAN": 7.75, "r²SCAN+rVV10": 8.06, "PBEsol": 7.69, "RPBE": 6.16, "HSE06": 7.76}, {"member": "added HF: GaF from atom 89, with 3 bonds to O", "r²SCAN": 8.07, "r²SCAN+rVV10": 8.31, "PBEsol": 7.94, "RPBE": 6.54, "HSE06": 8.07}], "agreement": {"margin": 0.1, "all methods": {"on_each_member's_sign": {"agree": 2, "disagree": 0}, "on_each_pair's_order": {"agree": 1, "disagree": 0}}, "r²SCAN+rVV10 against r²SCAN": {"on_each_member's_sign": {"agree": 2, "disagree": 0}, "on_each_pair's_order": {"agree": 1, "disagree": 0}, "mean_difference": 0.275, "mean_absolute_difference_as_percent_of_the_mean_size": 3.5, "mean_absolute_difference_in_changes_between_members_as_percent_of_their_mean_size": 21.9}, "PBEsol against r²SCAN": {"on_each_member's_sign": {"agree": 2, "disagree": 0}, "on_each_pair's_order": {"agree": 1, "disagree": 0}, "mean_difference": -0.095, "mean_absolute_difference_as_percent_of_the_mean_size": 1.2, "mean_absolute_difference_in_changes_between_members_as_percent_of_their_mean_size": 21.9}, "RPBE against r²SCAN": {"on_each_member's_sign": {"agree": 2, "disagree": 0}, "on_each_pair's_order": {"agree": 1, "disagree": 0}, "mean_difference": -1.56, "mean_absolute_difference_as_percent_of_the_mean_size": 19.7, "mean_absolute_difference_in_changes_between_members_as_percent_of_their_mean_size": 18.7}, "HSE06 against r²SCAN": {"on_each_member's_sign": {"agree": 2, "disagree": 0}, "on_each_pair's_order": {"agree": 1, "disagree": 0}, "mean_difference": 0.005, "mean_absolute_difference_as_percent_of_the_mean_size": 0.1, "mean_absolute_difference_in_changes_between_members_as_percent_of_their_mean_size": 3.1}}}]}